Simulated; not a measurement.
{"formula": "C10H18N8S2", "space_group": "C2/c", "property": "relaxed structure and formation energy", "method": {"name": "r²SCAN+rVV10", "program": "dft", "known_error": "On molecular and organic crystals with hydrogen in our tests, none with a Hubbard U, it put 14 formation energies 0.1 eV per atom below their measured enthalpies, and made volumes 5% too small, on average. Its competing phases and elements may have used any of our builds. Put on one zero, their energies agreed within 0.13 meV per atom in nine of ten, but about one magnetic run in fifty ended in another state."}, "notes": ["The hull is built from a list of measured and predicted phases of these elements, in the same method. Most of those were relaxed by a learned potential and then loosely by DFT, which in a few left the potential's cell as it was.", "The formation energy leaves out zero-point energy, which matters with so much hydrogen.", "The cohesive energy is relative to free atoms, and not to free molecules.", "An organic compound can lie far above the hull and still keep, since its bonds change only over high barriers.", "The groups are judged by their atoms' distances, and leave out bonds to metals.", "A label such as C1 counts that element's sites, in the structure's order.", "The formation energy is relative to graphite, H₂ molecules, N₂ molecules and orthorhombic S₈.", "Our list of phases has no other structure of this formula, so none was compared.", "In a crystal of molecules, the gap in r²SCAN+rVV10 was typically 35 to 45% narrower than by G₀W₀ in our tests."], "values": {"formation_energy_eV_per_atom": -0.006, "energy_above_hull_meV_per_atom": 247, "cohesive_energy_eV_per_atom": 4.31, "band_gap_eV": 3.98, "gap_is_direct": true, "least_direct_gap_eV": 3.98, "density_g_per_cm3": 1.47, "volume_Å3_per_atom": 9.35, "magnetic_order": "none", "covalent_groups_of_non_metals_per_formula_unit": {"C10H18N8S2": 1}, "dimensions_of_bonding": 0, "is_polar": false, "nearest_neighbours_Å": {"C–H": 1.09, "N–N": 1.29, "C–N": 1.33, "C–S": 1.72}, "neighbours": {"C1 and C3": "2 H at 1.09 to 1.10 Å (107 to 108° apart) and 2 C at 1.52 to 1.53 Å (C–C–C 111 to 114°)", "C2": "2 H at 1.09 Å (109° apart), 1 C at 1.52 Å and 1 S at 1.82 Å (C–C–S 114°)", "C4": "2 N at 1.33 and 1.35 Å (108° apart) and 1 S at 1.72 Å", "C5": "3 H at 1.09 Å and 1 N at 1.45 Å", "H1, H2, H3, H4, H5, H6, H7, H8 and H9": "1 C at 1.09 to 1.10 Å", "N1 and N2": "2 N at 1.29 to 1.35 Å (107 to 111° apart)", "N3": "1 C at 1.33 Å and 1 N at 1.35 Å (C–N–N 106°)", "N4": "2 C at 1.35 and 1.45 Å and 1 N at 1.35 Å", "S": "2 C at 1.72 and 1.82 Å (99° apart)"}, "lowest_mixture_of_other_formulas": [{"formula": "(NH4)2S", "space_group": "Fm-3m", "share_of_atoms": 0.458, "formation_energy_eV_per_atom": -0.377, "structure_is_from": "OQMD"}, {"formula": "C3H6N6", "space_group": "P2_1/c", "share_of_atoms": 0.307, "formation_energy_eV_per_atom": -0.23}, {"formula": "C", "share_of_atoms": 0.202}, {"formula": "(NH4)2S5", "space_group": "P2_1/c", "share_of_atoms": 0.033, "formation_energy_eV_per_atom": -0.3, "structure_is_from": "the Materials Project"}], "energy_above_that_mixture_meV_per_atom": 247}, "structure": {"cell": {"a": 17.876, "b": 9.517, "c": 9.305, "beta": 116.19}, "sites": [["C", "8f", -0.0013, 0.1235, 0.167], ["C", "8f", 0.0439, 0.2446, 0.5962], ["C", "8f", 0.0455, 0.2509, 0.4346], ["C", "8f", 0.1944, 0.3491, 0.7994], ["C", "8f", 0.2482, 0.4658, 0.5148], ["H", "8f", 0.0203, 0.2453, 0.9185], ["H", "8f", 0.0151, 0.348, 0.3747], ["H", "8f", 0.0329, 0.028, 0.3966], ["H", "8f", 0.0623, 0.1196, 0.1782], ["H", "8f", 0.0754, 0.1517, 0.665], ["H", "8f", 0.11, 0.2546, 0.4511], ["H", "8f", 0.1943, 0.0399, 0.3749], ["H", "8f", 0.1959, 0.486, 0.5423], ["H", "8f", 0.2387, 0.3688, 0.4467], ["N", "8f", 0.1715, 0.1442, 0.048], ["N", "8f", 0.1882, 0.2464, 0.1486], ["N", "8f", 0.2291, 0.2454, 0.7538], ["N", "8f", 0.2448, 0.0825, 0.078], ["S", "8f", 0.0909, 0.3965, 0.7228]], "relaxed_in": "r²SCAN+rVV10", "before_relaxation": {"source": "a measured one from the Crystallography Open Database", "space_group": "C2/c", "cell": {"a": 18.485, "b": 9.818, "c": 9.632, "beta": 118.29}, "sites": [["C", "8f", 0.0005, 0.1341, 0.1716], ["C", "8f", 0.0423, 0.2468, 0.5902], ["C", "8f", 0.0424, 0.2556, 0.4328], ["C", "8f", 0.1922, 0.3487, 0.7946], ["C", "8f", 0.2464, 0.4656, 0.5012], ["H", "8f", 0.011, 0.239, 0.92], ["H", "8f", 0.0166, 0.341, 0.377], ["H", "8f", 0.0266, 0.05, 0.393], ["H", "8f", 0.0585, 0.134, 0.192], ["H", "8f", 0.0708, 0.166, 0.649], ["H", "8f", 0.0958, 0.263, 0.451], ["H", "8f", 0.205, 0.041, 0.412], ["H", "8f", 0.207, 0.488, 0.539], ["H", "8f", 0.228, 0.387, 0.436], ["N", "8f", 0.1754, 0.139, 0.0552], ["N", "8f", 0.1925, 0.2401, 0.1511], ["N", "8f", 0.2253, 0.2484, 0.7525], ["N", "8f", 0.2482, 0.0818, 0.0881], ["S", "8f", 0.0896, 0.3912, 0.7187]]}}, "measured": ["Measured at an unlisted temperature: a = 18.485 Å, b = 9.818 Å, c = 9.632 Å and β = 118.29° (Acta Crystallographica E, 2006; COD 2207957). The relaxed volume is 7.7% smaller. In the measured cell, the relaxed fractional coordinates put every atom but H within 0.12 Å of its measured place, and every H within 0.32 Å. A measured place of H is often rough, above all where it was found with X-rays, which hardly see H and put it too near the atom that it is bonded to."], "notes_on_the_results": {"notes": ["DFT reaches this structure both by itself and after a learned potential has taken the relaxation's first steps. No distortion of lower symmetry was looked for, except any that an order of spins or orbitals brings, so the crystal may be unstable against one.", "Its volume ends 8% smaller than in the measured structure from which it began. The calculation leaves out thermal and zero-point expansion.", "The strongest bonds, judged by their lengths, form separate C₁₀H₁₈N₈S₂ groups, and the shortest contact between those is H–H at 2.38 Å. Between atoms other than H it is C–N at 3.18 Å.", "No moments survive from a start with parallel spins.", "The band gap is direct, at Γ."]}, "run_times": {"relaxation_and_ground_state": ["The learned potential PET-MAD, first guess at the structure, which DFT may not use (76 atoms): 30 s on 4 vCPUs (AMD EPYC).", "r²SCAN+rVV10 single point, 2 runs (76 atoms, 16 k-points, spin-polarised): 12 to 20 s each on 16 vCPUs.", "r²SCAN+rVV10 relaxation, 4 runs (76 atoms): from 12 s (8 k-points, 6 steps) to 42 s (16 k-points, 13 steps) on 16 vCPUs, summing to 1.9 min.", "r²SCAN+rVV10 single point with band energies, 2 runs (76 atoms, 16 k-points): 7 s (bands at 13 k-points) and 24 s (bands at 49 k-points) on 16 vCPUs.", "Together these used 49 vCPU-minutes."]}}